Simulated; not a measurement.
{"formula": "CsLiOsCl6", "space_group": "P312", "property": "orbital make-up of the electronic states", "method": {"name": "r²SCAN+rVV10, with Löwdin's projections of the states", "program": "our DFT code", "known_error": "In our tests on 61 crystals, our DFT code and VASP agreed within 0.05 eV on a centre and 1 point on a share nine times in ten, but another choice of orbitals often changes a share by 10 to 60% of itself, and typically moves a centre by 0.1 eV, or by 0.3 for an early metal's d and 0.7 for a metal's p."}, "notes": ["Our DFT code projects the states on free atoms' orbitals, made orthogonal by Löwdin's method, and our own script averages over energy, so counts and shares are approximate.", "A shell's centre is the mean energy of the middle 80% of its filled states, over all its element's atoms, and its marks are the means around their 10% and 90% points. Its count includes its share of the bonds, so a formally empty shell has one too.", "Energies are from the valence-band top, and states are counted down to −12 eV, or −17 for Cs 5p and Cl 3p. A shell may have gaps between its marks, so its centre is a mean and needn't be a level. Weight in a distant band can pull a mark far out, and the centre too.", "The shares of the highest filled and the lowest empty state are means over any states that are degenerate with them. Those within 0.3 eV can differ, since a flatter band nearby can outweigh that state.", "The rest of the states lies in shells that aren't named, such as most elements' outer s, or in no orbital, as between the atoms. Most metals' empty p shells aren't projected on, so their neighbours' counts and shares take in part of that weight.", "The empty d shell of Cs isn't projected on, so the other atoms' shares take in part of that weight.", "These states are calculated without spin–orbit coupling, which would split Cs 5p and Os 5d.", "The remaining notes are on the crystal's structure and ground state.", "Without a U, the gap in r²SCAN+rVV10 of a compound with moments on an open d shell can be several times too narrow.", "The magnetic orders were compared without spin–orbit coupling, which is strong on Os, and can change which is lowest.", "r²SCAN+rVV10 can choose the wrong magnetic order, or give one to a crystal that really has none."], "caution": "The crystal's structure or ground state is in some doubt; see the notes after the results.", "structure": {"cell": {"a": 6.304, "c": 7.759}, "sites": [["Cs", "1a", 0, 0, 0], ["Li", "1d", "1/3", "2/3", 0.5], ["Os", "1f", "2/3", "1/3", 0.5], ["Cl", "6l", 0.3751, 0.0212, 0.6748]], "relaxed_in": "r²SCAN+rVV10", "starting_structure": "a calculated one from the Alexandria database"}, "values": {"filled_shells": {"Cs 5p": {"electrons_per_atom": 6.0, "centre_eV": -7.91, "lower_mark_eV": -7.9, "upper_mark_eV": -7.5}, "Os 5d": {"electrons_per_atom": 6.0, "centre_eV": -3.56, "lower_mark_eV": -5.6, "upper_mark_eV": -0.3}, "Cl 3p": {"electrons_per_atom": 5.5, "centre_eV": -3.32, "lower_mark_eV": -5.5, "upper_mark_eV": -1.9}}, "shares_within_0.3_eV_of_the_valence_band_top_percent": {"Os 5d": 66, "Cl 3p": 31, "the rest": 3}, "shares_within_0.3_eV_of_the_conduction_band_bottom_percent": {"Os 5d": 70, "Cl 3p": 27, "the rest": 3}, "shares_of_the_highest_filled_state_percent": {"Os 5d": 64, "Cl 3p": 34, "the rest": 2}, "shares_of_the_lowest_empty_state_percent": {"Os 5d": 71, "Cl 3p": 24, "the rest": 4}, "other_spins_edge_below_the_valence_band_top_eV": 0.51, "other_spins_edge_above_the_conduction_band_bottom_eV": 1.93, "top_and_bottom_have_opposite_spins": false}, "ground_state": {"method": "r²SCAN+rVV10", "program": "our DFT code", "energy_above_hull_meV_per_atom": 70, "magnetic_order": "ferromagnetic", "kind_of_order_is_decided_in_this_method": false}, "notes_on_the_results": {"notes": ["The highest energy at which Cs 5p holds most of the states is −7.83 eV, and the next band begins 1.70 eV above that.", "The remaining notes are on the crystal's structure and ground state.", "The magnetic order is undecided, since the lowest states are too close to rank with confidence.", "By the formula's charges, its Os has four 5d electrons, and in an octahedron spin–orbit coupling usually leaves such an ion with no moment (J = 0). So the real crystal may well have no moments on Os, and no order of them. In our tests K₂OsBr₆ and Ba₂YIrO₆ kept their moments even with the coupling, though both are really non-magnetic (Warzanowski et al., doi:10.1103/PhysRevB.108.125120, 2023; and Hammerath et al., arXiv:1707.06027, 2017)."]}, "run_times": {"this_property": ["Our DFT code, r²SCAN+rVV10 single point with density of states (9 atoms, 144 k-points, 700-point k-mesh for the density of states, spin-polarised): 20 s on 16 vCPUs (AMD EPYC)."]}}